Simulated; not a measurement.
{"formula": "RbU2O5F", "space_group": "P4/mmm", "property": "relaxed structure and formation energy", "method": {"name": "r²SCAN+U (U = 1 eV on uranium)", "program": "dft", "known_error": "On oxides and halides of Ce and uranium in our tests, it missed measured formation enthalpies by 0.04 eV per atom on average."}, "notes": ["A learned potential took the relaxation's first steps, and DFT finished it. No distortion of lower symmetry was looked for, except any that an order of spins or orbitals brings, so the crystal may be unstable against one.", "The values with spin–orbit coupling rest on a further run, with no atom moved and the spins started along c. All the others leave it out.", "The hull is built from a list of measured and predicted phases of these elements, in the same method. Most of those were relaxed by a learned potential and then loosely by DFT, which in a few left the potential's cell as it was.", "The energies of the metals with a U, and of O₂, F₂ and Cl₂, each have a shift that is fitted to measured formation enthalpies.", "In our tests on fluorides of Cr and Co, the method favoured the metal's higher valence by about 0.2 eV per metal atom, which bears on the energy above the hull.", "A label such as O1 counts that element's sites, in the structure's order.", "The formation energy is relative to bcc Rb, uranium's fitted energy, O₂'s fitted energy and F₂'s fitted energy.", "Our list of phases has no other structure of this formula, so none was compared.", "The moments on uranium are the spins alone, without the orbital moment, which opposes the spin and is usually as large or larger. The real moments on uranium, and their order, may be quite different, or they may vanish.", "Uranium has no stable isotope, so this crystal is radioactive.", "Its gap is called direct or indirect in the zone of the magnetic cell, which is twice as large as the crystal's primitive cell and folds its bands.", "The formation energy isn't corrected for spin–orbit coupling.", "In our tests on UO₂, CeO₂ and CeF₃, the gap in r²SCAN+U was about 1 to 3 eV too narrow (against the measured gaps in Chen and Kaltsoyannis, J. Phys. Chem. C 126, 11426, 2022; Lukens et al., Chemical Science, 2023; and Itoh et al., Journal of Luminescence, 2009).", "With spin–orbit coupling a gap in r²SCAN+U is usually too narrow, so it needn't be nearer the real one than the gap without.", "r²SCAN+U can choose the wrong magnetic order, or give one to a crystal that really has none."], "caution": "Some of these results are doubtful; see the notes after them.", "structure": {"cell": {"a": 4.244, "c": 8.922}, "sites": [["Rb", "1a", 0, 0, 0], ["U", "2h", 0.5, 0.5, 0.2435], ["O", "1c", 0.5, 0.5, 0], ["O", "4i", 0, 0.5, 0.2373], ["F", "1d", 0.5, 0.5, 0.5]], "relaxed_in": "r²SCAN+U (U = 1 eV on uranium)", "before_relaxation": {"source": "a calculated one from the Alexandria database", "space_group": "P4/mmm", "cell": {"a": 4.264, "c": 8.965}, "sites": [["Rb", "1a", 0, 0, 0], ["U", "2h", 0.5, 0.5, 0.2438], ["O", "1c", 0.5, 0.5, 0], ["O", "4i", 0, 0.5, 0.2379], ["F", "1d", 0.5, 0.5, 0.5]]}}, "values": {"formation_energy_eV_per_atom": -3.335, "energy_above_hull_meV_per_atom": 38, "band_gap_eV": 2.39, "gap_is_direct": true, "least_direct_gap_eV": 2.39, "density_g_per_cm3": 6.82, "volume_Å3_per_atom": 17.86, "magnetic_order": "antiferromagnetic", "kind_of_order_is_decided_in_this_method": true, "net_moment_μB_per_formula_unit": 0.0, "band_gap_with_spin_orbit_eV": 1.96, "dimensions_of_bonding": 3, "is_polar": false, "nearest_neighbours_Å": {"U–O": 2.12, "U–F": 2.29, "Rb–O": 3.0}, "neighbours": {"Rb": "12 O at 3.00 Å [RbO₁₂ cuboctahedron]", "U": "5 O (4 at 2.12 and 1 at 2.17 Å) and 1 F at 2.29 Å [UO₅F octahedron]", "O1": "2 U at 2.17 Å (180° apart) and 4 Rb at 3.00 Å", "O2": "2 U at 2.12 Å (177° apart) and 2 Rb at 3.00 Å", "F": "2 U at 2.29 Å (180° apart)"}, "shortest_distances_of_other_pairs_Å": {"Rb–U": 3.71}, "lowest_mixture_of_other_formulas": [{"formula": "U2O5", "space_group": "C2/c", "share_of_atoms": 0.495, "formation_energy_eV_per_atom": -3.477, "structure_is_by_analogy": true}, {"formula": "RbUO3", "space_group": "Pm-3m", "share_of_atoms": 0.303, "formation_energy_eV_per_atom": -3.158, "structure_is_from": "the Materials Project"}, {"formula": "Rb3UO2F5", "space_group": "I4_1/a", "share_of_atoms": 0.111, "formation_energy_eV_per_atom": -3.276, "structure_is_by_analogy": true}, {"formula": "Rb2UF6", "space_group": "Immm", "share_of_atoms": 0.091, "formation_energy_eV_per_atom": -3.647, "structure_is_by_analogy": true}], "energy_above_that_mixture_meV_per_atom": 38}, "notes_on_the_results": {"notes": ["Through its 5 O and 1 F, U shares corners with 6 U (U–O/F–U 177 to 180°). That count leaves out Rb.", "The Rb₂UF₆ in the mixture lies 8 meV per atom below a measured form, which is in space group Cmcm (COD 4031244).", "Occupations of the f shells' natural orbitals, out of 1 for each spin, with U = 1 eV on uranium: U, majority 1.00, 0.25 × 2, 0.16, 0.09, 0.07 × 2 and minority 0.18 × 2, 0.12, 0.09, 0.07 × 2, 0.00. These 5f orbitals are found without spin–orbit coupling, which would mix them, so the real states are combinations of them.", "The electrons with a U may settle in several states, and this is the lowest that a search found in this cell."]}, "run_times": {"relaxation_and_ground_state": ["The learned potential PET-OMat, first guess at the structure, which DFT may not use (9 atoms): 10 s on 4 vCPUs (Intel Xeon).", "r²SCAN+U single point, 20 runs: from 17 s (9 atoms, 75 k-points, spin-polarised, light settings) to 2.1 min (18 atoms, 108 k-points, spin-polarised) on 4 vCPUs (Intel Xeon), summing to 14 min.", "r²SCAN+U search for the lowest filling of the orbitals, 2 runs (spin-polarised, light settings): 26 s (18 atoms, 8 k-points) and 45 s (9 atoms, 16 k-points) on 4 vCPUs (Intel Xeon).", "r²SCAN+U relaxation (9 atoms, 64 k-points, spin-polarised, 5 steps): 57 s on 4 vCPUs (Intel Xeon).", "r²SCAN+U single point with band energies, 2 runs (18 atoms, 108 k-points, spin-polarised): 16 s (bands at 19 k-points) and 45 s (bands at 42 k-points) on 16 vCPUs.", "r²SCAN+U single point with band energies (18 atoms, 36 k-points, bands at 12 k-points, spin-polarised): 82 s on 4 vCPUs (Intel Xeon).", "r²SCAN+U+SOC single point with band energies, 2 runs (18 atoms, 36 k-points): 63 s (bands at 12 k-points) and 9.3 min (with a search for the band edges over many further k-points) on 16 vCPUs.", "Together these used 4.2 vCPU-hours."]}}